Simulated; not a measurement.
{"what": "Modifying a surface, as before an etch: O replaced by 2 F, on fluorinated bixbyite In₂O₃(111), with 3.4 bridging F per nm²", "coverage": "1 exchange in the cell, which is 0.6 per nm², or 1 for each (1×1) cell of the unreconstructed face", "series": "The coverage changes, through 1, 2, 3, 4 and 6 in the cell.", "method": "Plane-wave PAW DFT in our DFT code, with a smooth cutoff centred on 570 eV, a Γ-centred 2×2 mesh, a dipole correction, and Gaussian smearing of 0.02 eV, extrapolated to zero. Slabs and gases were relaxed in r²SCAN+rVV10. RPBE, rev-vdW-DF2 and HSE06 are single points on the r²SCAN+rVV10 structures and lattice, and of those only rev-vdW-DF2 has dispersion. The cell keeps the untreated lattice, so a modified layer can be strained. Energies have no zero-point, thermal or spin–orbit terms, and none is a barrier. Each slab's energy had a search for lower electronic states, spin-polarised ones included (a lighter one in HSE06). Each gas is the lowest of a few shapes, in each functional's own lowest spin, which needn't be the measured ground state.", "starting_surface": "In₄₈F₁₂O₆₆, over 177.7 Å². The slab was cut from the bulk crystal, with 3 trilayers, of which the lowest is held. Some of the top layer's O were each exchanged for two F, at places that were sought with the learned potential PET-MAD and ranked in r²SCAN+rVV10. Its back has the same ending, which is held too.", "search": "Basin hopping with short anneals, on the learned potentials PET-MAD-XS and PET-MAD-S (1.6), which have no spin, tried 5,089 structures, with the added atoms on the surface, in its bonds and beneath it. The surface's own atoms could move, but none was added or lost beyond the exchange, which fixes only the net composition. A structure didn't count if a molecule had come off, if two like added atoms had bonded, if one lay among the held atoms, or if it stood over 6 Å above the starting top. DFT calculated 16 of them and relaxed 13, with PET-MAD-S choosing the optimiser's steps. The lowest in this cell needn't be the real surface's form, nor one that it can reach.", "known_errors": "This surface's values haven't been checked against measurements. On elemental metals, r²SCAN+rVV10 overbound 14 measured adatoms by a mean 12% of their bonds (0.41 eV), and RPBE erred by 5%. Against nine measured enthalpies of reactions among main-group gases, the bare electronic energies were off by a mean 2% (0.16 eV) in r²SCAN+rVV10, 8% in RPBE, 5% in rev-vdW-DF2 and 2% in HSE06. Against four of tungsten's fluorides, which also lack spin–orbit coupling, r²SCAN+rVV10 overbound by a mean 7% (0.9 eV). Removal energies haven't been checked against measurements, and aren't etch rates. They can jump by several eV between coverages, with how well the hole heals. Of about 1,600 whose remaining atoms another calculation also reached, a fifth were over 10% lower with the rest in its lowest known form. RPBE's removal energies can be far below the others'. In one test each on Si, TiN and HfO₂, relaxing the slabs in RPBE at its own volume raised them by 1, 5 and 19% (up to 0.65 eV), which closed under a fifth of that difference. A second search, twice as hard and from another seed, ended over 0.05 eV a cell above or below the first in 3 of 78 plain overlayers, and in 33 of 76 rebuilt layers. Those 33 differed by a median 3% of the mean reaction energy (0.04 eV), and four by over 10%. On the same structures and one k-point, VASP differed from our DFT code by a mean 0.7% in both 173 reaction energies (0.01 eV) and 100 removal energies (0.03 eV). Lower structures can still have been missed. A rebuilt layer's shift of levels depends on the structure that its search ended in, which all the methods share. In 76 such layers a second search moved it by a mean 22% (0.24 eV) in r²SCAN+rVV10, and by up to 2 eV, with a change of sign. It moved 78 plain overlayers' shifts by a mean 4%, and seven of those by 0.05 to 0.5 eV.", "lowest_structure_in_r²SCAN+rVV10": "Back bonds broken in the cell, besides those of the atoms that were exchanged: 0. Added atoms that lie beneath a neighbour: 1.", "reaction_energies_eV (negative is downhill)": [{"reaction": "O(surface) + 2 HF(g) → 2 F(surface) + H₂O(g)", "mean_from_the_starting_surface": {"r²SCAN+rVV10": -1.64, "RPBE": -0.97, "rev-vdW-DF2": -1.29, "HSE06": -1.31}, "methods_on_its_sign": "they agree"}, {"reaction": "O(surface) + F₂(g) → 2 F(surface) + 1/2 O₂(g)", "mean_from_the_starting_surface": {"r²SCAN+rVV10": -4.78, "RPBE": -4.0, "rev-vdW-DF2": -4.28, "HSE06": -4.5}, "methods_on_its_sign": "they agree"}], "taking_off_an_atom": {"about": "The energy to take one atom of the surface into the gas, alone or with ligands from within 5 Å. PET-MAD-S ranked up to 12 unlike atoms that have enough within that reach, mostly with only their own and the nearest others, and DFT relaxed what the easiest of those left behind. That had no further search, so each value is an upper bound on its reaction's energy in this cell. A lone atom was taken from a modified site. Bonds and moves are net changes, since a like atom can drop into the hole. Only these products were tried.", "from_this_surface": [{"leaves_as": "InF₃(g)", "its_unpaired_electrons_in_r²SCAN+rVV10": 0, "energy_eV": {"r²SCAN+rVV10": 7.71, "RPBE": 4.85, "rev-vdW-DF2": 6.53, "HSE06": 6.31}, "methods_on_the_sign": "they agree", "bonds_cut": {"In–O": 3, "In–F": 4}, "net_bonds_gained_by_the_rest": {"In–F": -1}, "its_ligands": "It had 3 of its 3 ligands already.", "atoms_tried": 11, "largest_move_of_the_rest_Å": 0.35}]}, "the_modified_layer": {"about": "All in r²SCAN+rVV10, as means over each group. For the surface's own atoms, two numbers are the values before and after the modification. Bonds are judged by distance. A back bond joins two of the starting surface's atoms, other than H and terminal groups, and counts as broken once it's 25% longer or another atom has gone into it. ICOHP (more negative for a stronger covalent bond, and not a bond energy) and the bond order ICOBI come from our DFT code's own, still provisional projection, and compare only between bonds of the same elements. Bader's charges are left out where their basins are in doubt. Löwdin's depend on the projection, and show only trends. The starting surface already has atoms like the added ones, so which count as added, here and in the structure, goes only by matching their places, and differs from the net change. That also counts any contact that has only slipped across our limit for a bond, with hardly a move.", "added_atoms": [{"atoms": "1 F, bonded to 3 In", "height_over_those_Å": 1.14, "Bader_charge_e": -0.79, "Löwdin_charge_e": -0.52, "F–In": {"length_Å": 2.386, "range_Å": [2.31, 2.52], "ICOHP_eV": -2.06, "ICOBI": 0.22}}, {"atoms": "1 F, bonded to 3 In, with at least one of those over 0.6 Å above it", "height_over_those_Å": -0.11, "Bader_charge_e": -0.81, "Löwdin_charge_e": -0.47, "F–In": {"length_Å": 2.199, "range_Å": [2.09, 2.37], "ICOHP_eV": -2.61, "ICOBI": 0.22}}], "net_change_in_the_count_of_F_atoms, by_their_bonds_to_atoms_other_than_H": {"F with 2": 1, "F with 3": 1}, "lowest_and_highest_added_atom_over_the_starting_top_Å": [-2.38, -0.45], "mean_distance_to_the_nearest_like_added_atom_Å": {"F": 5.52}, "the_surface's_atoms": [{"atoms": "6 In, bonded to 1 F of the added atoms", "rise_Å": 0.02, "Bader_charge_e": [1.94, 1.98], "change_of_Löwdin_charge_e": 0.03, "back_bonds_an_atom": {"before": 5.5, "kept": 5.0, "lost_in_the_exchange": 0.5}, "kept_back_bonds": {"to": "F, O", "length_Å": [2.185, 2.187], "ICOHP_eV": [-3.52, -3.52], "ICOBI": [0.431, 0.427]}}], "broken_back_bonds_in_the_cell": 0}, "levels_eV": {"about": "The edges are the highest filled and lowest empty levels on the mesh, from the vacuum over the top face. The whole slab's are often states of its untreated back, so the upper half's take only levels with a third or more of their weight above about the starting slab's middle, and can jump by 1 eV or more as a level crosses that share. They are a thin slab's, which may be surface states, and aren't the bulk's ionisation energy or electron affinity.", "edges": {"r²SCAN+rVV10": {"before": {"whole_slab": [-7.25, -5.48], "upper_half": [-7.25, -5.48]}, "after": {"whole_slab": [-7.28, -5.51], "upper_half": [-7.3, -5.51]}}, "HSE06": {"before": {"whole_slab": [-7.94, -5.2], "upper_half": [-7.94, -5.2]}, "after": {"whole_slab": [-7.97, -5.24], "upper_half": [-7.98, -5.24]}}}, "rise_of_the_vacuum_level_over_the_held_atoms'_potential": {"r²SCAN+rVV10": 0.01, "RPBE": 0.02, "rev-vdW-DF2": 0.02, "HSE06": 0.01}}, "other_structures": {"others_that_r²SCAN+rVV10_relaxed_to_within_0.01_to_0.2_eV_a_cell": 5, "some_with_other_sites_or_bonds (which needn't be the next lowest)": [{"r²SCAN+rVV10_energy_above_this_one_eV_a_cell": 0.09, "added_atoms": "1 F bonded to 2 In; 1 F bonded to 4 In, with at least one of those over 0.6 Å above it. Broken bonds of the surface's own: 0."}, {"r²SCAN+rVV10_energy_above_this_one_eV_a_cell": 0.18, "added_atoms": "2 F bonded to 3 In. Broken bonds of the surface's own: 0."}]}, "structure": {"about": "Relaxed in r²SCAN+rVV10, in Cartesian Å, and without its 43 deepest atoms.", "cell": [[14.324, 0.0, 0.0], [-7.162, 12.405, 0.0], [0.0, 0.0, 28.0]], "added": ["F 0.07 8.21 10.19", "F 3.10 4.02 8.26"], "others": ["F -4.22 8.10 10.66", "F 1.96 11.98 10.66", "F 2.47 4.62 10.56", "F 0.13 1.80 10.42", "F 5.49 11.51 10.35", "F -5.57 11.39 10.34", "O 10.93 2.28 10.02", "O 6.87 8.29 9.99", "O 7.12 2.10 9.91", "O 3.69 1.89 9.89", "O 8.94 5.05 9.88", "O 5.42 5.17 9.79", "O 3.73 8.14 9.78", "O -2.00 5.12 9.75", "O -1.74 11.62 9.75", "In 5.35 3.10 9.51", "In 1.83 2.82 9.49", "In 9.01 2.96 9.46", "In 10.86 0.18 9.44", "In 8.73 9.29 9.44", "In 7.28 6.29 9.44", "In 7.37 0.01 9.31", "In 3.56 6.09 9.31", "In 10.62 6.35 9.31", "In 7.15 12.37 9.18", "In 5.31 9.41 9.11", "In -1.70 3.12 9.10", "In -3.63 12.30 9.08", "In -0.37 6.24 9.06", "In 1.95 8.98 9.06", "In -1.64 9.64 9.03", "O -2.04 7.64 8.69", "O 0.43 10.35 8.69", "O 1.62 6.78 8.68", "O 0.26 3.91 8.59", "O 3.60 10.65 8.54", "O -3.87 10.20 8.53", "O 9.16 0.88 8.46", "O 8.99 7.48 8.45", "O 12.68 0.98 8.32", "O 1.67 0.93 8.31", "O 7.15 10.46 8.30", "O 5.51 3.10 7.40", "O 8.88 3.33 7.38", "O 7.00 6.02 7.38", "O 3.84 6.31 7.13", "O 6.88 0.11 7.12", "O 10.80 5.91 7.11", "O 5.17 9.02 6.94", "O -1.92 3.40 6.94", "O -3.26 12.38 6.92", "O -0.31 6.26 6.83", "O 1.89 8.98 6.82", "O -1.59 9.55 6.79", "In 1.80 6.90 6.47", "In -2.08 7.39 6.47", "In 0.27 10.51 6.47", "In 8.76 1.21 6.46", "In 8.91 6.98 6.45", "In 7.17 4.13 6.38", "In 0.00 4.16 6.36", "In 3.55 10.32 6.35", "In -3.56 10.32 6.34", "In 3.86 4.23 6.32", "In 5.41 1.30 6.21", "In 5.59 7.07 6.20", "In 10.49 4.04 6.20", "In 12.55 1.35 6.17", "In 6.87 10.19 6.16", "In 2.05 0.85 6.16", "O 0.30 2.03 5.85", "O 5.25 11.64 5.84", "O -5.56 11.13 5.84", "O 1.97 11.64 5.71", "O -3.92 8.29 5.70", "O 1.94 4.87 5.70", "O 10.56 1.85 5.54", "O 7.44 8.22 5.54", "O 3.48 2.33 5.53", "O 7.29 2.26 5.34", "O 8.71 5.20 5.32", "O 5.51 4.95 5.30"]}, "run_times": ["r²SCAN+rVV10 relaxation of the starting surface in our DFT code, with other functionals' single points (126 atoms): 1,311 s on 16 vCPUs (AMD EPYC).", "r²SCAN+rVV10 relaxations of a gas in our DFT code, with other functionals' single points, 5 runs (2 to 4 atoms): 143 to 1,851 s each on 8 vCPUs (AMD EPYC, Intel Xeon).", "relaxations with the treatment undone, on the learned potential PET-MAD-S (1.6): 127 s on 16 vCPUs (Intel Xeon).", "HSE06 single points in our DFT code, from r²SCAN+rVV10's states, 2 runs (126 to 127 atoms): 50 to 77 s each on one H200.", "basin hopping on the learned potentials PET-MAD-XS and PET-MAD-S (1.6), 2 runs (127 atoms): 1,408 to 1,826 s each on 16 vCPUs (AMD EPYC).", "r²SCAN+rVV10 relaxations of a coverage's candidates in our DFT code, with other functionals' single points (127 atoms): 4,511 s on 16 vCPUs (AMD EPYC).", "r²SCAN+rVV10 relaxations of the surfaces that products leave behind, in our DFT code, with other functionals' single points (123 atoms): 1,024 s on 16 vCPUs (AMD EPYC)."]}